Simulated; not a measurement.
{"formula": "WO3", "space_group": "Pbcn", "property": "point defect", "of": {"defect": "Ni on W's site"}, "method": {"name": "r²SCAN supercell at one k-point, searched from several starting structures in PBEsol, corrected for its size, and set against HSE06's band edges", "program": "VASP 6.6.1, with our DFT code for the band edges and the permittivity, and pydefect 0.10.1 for the correction", "known_error": "Twenty-nine levels of Ti to Cu, nearly all in tetrahedral semiconductors, were 0.2 eV from measured ones on average, but both in gaps of over 3.5 eV were 0.8 too high; formation energies were 0.5 eV off for Schottky and Frenkel pairs, nearly all in halides, and a like calculation of neutral oxygen vacancies was 0.8 eV off."}, "notes": ["Charges from −2 to −4 were calculated, in a supercell of 64 atoms whose images lie 10.5 Å apart. There, at one mean-value k-point, away from Γ, VASP relaxed eleven defect structures with PBEsol, and then, with r²SCAN, the best at each charge that the defect held. A relaxation stops, often at its first step in the second functional, once it is predicted to gain under 4 meV more in the first or 8 meV in the second, and that gain is counted. One that runs out of steps may have up to 50 meV left. The size correction (after Kumagai and Oba) uses a static permittivity of 11 to over 200 by axis.", "The band edges are HSE06's, by our DFT code, 2.9 eV apart. Aligned by the mean electrostatic potential, HSE06's valence-band top lies 0.68 eV below r²SCAN's, and its conduction-band bottom 0.30 eV above r²SCAN's, whose gap is 1.90 eV with the supercell's settings. These values leave out spin–orbit coupling, which narrows the ground state's gap by 0.07 eV. Unless it is said below, a deep level stays put while those edges move, so its depth changes by that edge's shift.", "Only the nearest neighbours are listed, so longer bonds may be left out.", "The remaining notes are on the crystal's structure and ground state.", "A measured crystal that otherwise matches it is reported with a distortion to a lower symmetry, which the calculated one lacks.", "The gap in r²SCAN is typically 20 to 30% too narrow, by our tests."], "caution": "Some of these results are doubtful; see the notes after them.", "values": {"stable_charges": null, "transition_levels": null}, "structure": {"cell": {"a": 7.338, "b": 7.769, "c": 7.58}, "sites": [["W", "8d", 0.2482, 0.2181, 0.0279], ["O", "8d", 0.0004, 0.2206, 0.9655], ["O", "8d", 0.2144, 0.2424, 0.2594], ["O", "8d", 0.2181, 0.4948, 0.0122]], "relaxed_in": "r²SCAN", "starting_structure": "a calculated one from the Materials Project"}, "ground_state": {"method": "r²SCAN", "program": "our DFT code", "energy_above_hull_meV_per_atom": 0, "magnetic_order": "none"}, "notes_on_the_results": {"notes": ["The defect's levels aren't settled, since at a charge of −4 a run didn't finish or didn't settle.", "The study goes on without counting those runs of the defect, so none of the numbers below is settled. As the Fermi level rises through the gap, the defect's charge goes from 0 to −1, then −2, then −3. (0/−1) isn't settled: at a charge of 0, a further hole may well be held like the one before it, but this method can't show by how much. (−1/−2) isn't settled: at a charge of −1, a further hole may well be held like the one before it, but this method can't show by how much. (−2/−3) lies 1.29 eV above the valence-band top and 1.59 eV below the conduction-band bottom. It isn't known whether the defect can turn positive.", "At a charge of −3, with one unpaired electron and 76% of the atoms' spin on one Ni, it has 6 O at 1.80 to 2.14 Å, where W had 6 O at 1.76 to 2.16 Å. At a charge of −2, with two unpaired electrons and 79% of the atoms' spin on one Ni and one O, it has 6 O at 1.82 to 2.01 Å, where W had 5 O at 1.76 to 2.08 Å.", "Formation energy, not settled: 5.49 eV with the Fermi level in mid-gap (8.40 eV or less at the valence-band top and 1.17 eV at the conduction-band bottom), under the conditions of growth that favour the defect most, with chemical potentials, counted from the elements at 0 K, of −1.60 eV for Ni and −5.95 eV for W, in equilibrium with O₂ gas at 1000 K and 1 bar and solid NiWO₄ from the Materials Project.", "At a charge of −2 the defect can capture an electron from the conduction-band bottom, which frees 1.59 eV. Its luminescence isn't settled, since its levels aren't, so these numbers are only for information. The atoms then move, by 4.5 amu^½ Å in mass-weighted distance, and give 1.15 eV to phonons, so the emission peaks at 0.44 eV. Of that relaxation, 0.44 eV is the correction for the cell's size, mostly for the ions' polarisation beyond it. The motion and its forces are only those within the cell. By the forces that set off that motion, the phonons' mean energy is 66 meV, and so the Huang–Rhys factor is 17. That makes the band 0.65 eV wide at half its height in the cold, and 0.70 eV at 300 K. The two states' parabolas cross 0.04 eV up, which is the classical barrier to capture without light. Any error in HSE06's gap passes into these energies.", "At a charge of −4 at least one starting structure didn't settle, or rearranged the whole cell, and is left out. Where Ni has a partly filled d or f shell, its levels are less sure, since r²SCAN misplaces such a shell."]}, "run_times": {"this_property": ["Our DFT code, HSE06 single point (32 atoms, 3×3×3 k-mesh): 70 s on 16 vCPUs (AMD EPYC).", "Our DFT code, r²SCAN single point with band energies (32 atoms, 54 k-points, bands at 4 k-points): 9 s on 16 vCPUs (AMD EPYC).", "Our DFT code, r²SCAN DFPT Γ-point phonons, permittivity and Born charges with their ground state (32 atoms, 36 k-points, further k-points of its own for the field's response): 3.5 min on 16 vCPUs (AMD EPYC).", "Our DFT code, r²SCAN DFPT Γ-point phonons with their ground state (32 atoms, 128 k-points): 3.9 min on 16 vCPUs (AMD EPYC).", "pydefect, finite-size charge corrections, 18 runs: 2 to 4 s each on 4 vCPUs, summing to 52 s.", "Its runs, timed or not, include those on the perfect crystal, and any on an element, but not those behind its hull of competing phases."]}}